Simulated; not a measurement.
{"formula": "C28H22Cl4O4", "space_group": "P-1", "property": "orbital make-up of the electronic states", "method": {"name": "r²SCAN+rVV10, with Löwdin's projections of the states", "program": "our DFT code", "known_error": "In our tests on 61 crystals, our DFT code and VASP agreed within 0.05 eV on a centre and 1 point on a share nine times in ten, but another choice of orbitals often changes a share by 10 to 60% of itself, and typically moves a centre by 0.1 eV, or by 0.3 for an early metal's d and 0.7 for a metal's p."}, "notes": ["Our DFT code projects the states on free atoms' orbitals, made orthogonal by Löwdin's method, and our own script averages over energy, so counts and shares are approximate.", "A shell's centre is the mean energy of the middle 80% of its filled states, over all its element's atoms, and its marks are the means around their 10% and 90% points. Its count includes its share of the bonds, so a formally empty shell has one too.", "What a shell has below the lowest energy that is counted, as in the 2s bands of N, O and F, is left out, so its count can be short.", "Energies are from the valence-band top, and states are counted down to −12 eV. A shell may have gaps between its marks, so its centre is a mean and needn't be a level. Weight in a distant band can pull a mark far out, and the centre too.", "The shares of the highest filled and the lowest empty state are means over any states that are degenerate with them. Those within 0.3 eV can differ, since a flatter band nearby can outweigh that state.", "The rest of the states lies in shells that aren't named, such as most elements' outer s, or in no orbital, as between the atoms."], "caution": "The crystal's structure or ground state is in some doubt; see the notes after the results.", "structure": {"cell": {"a": 7.565, "b": 8.628, "c": 10.164, "alpha": 97.81, "beta": 103.65, "gamma": 114.59}, "sites": [["C", "2i", 0.0042, 0.2584, 0.4044], ["C", "2i", 0.0145, 0.1291, 0.1726], ["C", "2i", 0.0366, 0.0146, 0.9427], ["C", "2i", 0.0561, 0.8927, 0.7163], ["C", "2i", 0.1616, 0.1892, 0.9344], ["C", "2i", 0.1906, 0.0706, 0.7129], ["C", "2i", 0.2349, 0.2191, 0.8256], ["C", "2i", 0.2647, 0.7916, 0.1793], ["C", "2i", 0.3073, 0.9329, 0.2899], ["C", "2i", 0.3373, 0.8157, 0.0677], ["C", "2i", 0.3558, 0.3997, 0.8118], ["C", "2i", 0.437, 0.1025, 0.2824], ["C", "2i", 0.4624, 0.9861, 0.0598], ["C", "2i", 0.4872, 0.8718, 0.8283], ["H", "2i", 0.0901, 0.2431, 0.5001], ["H", "2i", 0.1007, 0.3837, 0.3872], ["H", "2i", 0.1168, 0.2622, 0.1739], ["H", "2i", 0.1297, 0.7372, 0.5761], ["H", "2i", 0.1964, 0.3027, 0.0156], ["H", "2i", 0.2575, 0.9941, 0.4702], ["H", "2i", 0.2696, 0.4214, 0.7198], ["H", "2i", 0.294, 0.6993, 0.9868], ["H", "2i", 0.3898, 0.5002, 0.9046], ["H", "2i", 0.3876, 0.7374, 0.8254], ["H", "2i", 0.4992, 0.4161, 0.7945], ["O", "2i", 0.2221, 0.8955, 0.388], ["O", "2i", 0.2663, 0.1008, 0.6166], ["Cl", "2i", 0.1155, 0.5798, 0.1882], ["Cl", "2i", 0.4988, 0.7172, 0.5837]], "relaxed_in": "r²SCAN+rVV10", "starting_structure": "a measured one from the Crystallography Open Database"}, "values": {"filled_shells": {"C 2p": {"electrons_per_atom": 2.7, "centre_eV": -5.36, "lower_mark_eV": -9.5, "upper_mark_eV": -1.5}, "H 1s": {"electrons_per_atom": 0.6, "centre_eV": -5.76, "lower_mark_eV": -9.8, "upper_mark_eV": -3.4}, "O 2p": {"electrons_per_atom": 4.6, "centre_eV": -4.51, "lower_mark_eV": -9.1, "upper_mark_eV": -1.1}, "Cl 3p": {"electrons_per_atom": 5.1, "centre_eV": -3.86, "lower_mark_eV": -7.1, "upper_mark_eV": -2.0}}, "shares_within_0.3_eV_of_the_valence_band_top_percent": {"C 2p": 73, "O 2p": 20, "Cl 3p": 4, "H 1s": 1, "the rest": 1}, "shares_within_0.3_eV_of_the_conduction_band_bottom_percent": {"C 2p": 73, "O 2p": 23, "H 1s": 2, "the rest": 1}, "shares_of_the_highest_filled_state_percent": {"C 2p": 74, "O 2p": 19, "Cl 3p": 4, "H 1s": 1, "the rest": 1}, "shares_of_the_lowest_empty_state_percent": {"C 2p": 73, "O 2p": 22, "H 1s": 3, "the rest": 1}}, "ground_state": {"method": "r²SCAN+rVV10", "program": "our DFT code", "energy_above_hull_meV_per_atom": 214, "magnetic_order": "none"}, "notes_on_the_results": {"notes": ["The remaining notes are on the crystal's structure and ground state.", "In our tests on crystals of molecules, so narrow a gap in r²SCAN+rVV10 was typically 25 to 40% narrower than HSE06's, which may itself be too narrow."]}, "run_times": {"this_property": ["Our DFT code, r²SCAN+rVV10 single point with density of states (58 atoms, 60 k-points, 432-point k-mesh for the density of states): 94 s on 16 vCPUs (AMD EPYC)."]}}